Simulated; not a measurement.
{"formula": "Ca2MgGaN", "space_group": "P4/mmm", "property": "magnetic ground state among collinear orders", "method": {"name": "r²SCAN", "program": "dft", "known_error": "On metals with no moment on V to Ni or in an f shell in our tests, it told rightly whether a magnet has a net moment or is an antiferromagnet in 4 of 7, gave moments to 7 of 18 that have no magnetic order, and made weak magnets' moments several times too large. Its competing phases and elements may have used any of our builds. Put on one zero, their energies agreed within 0.13 meV per atom in nine of ten, but about one magnetic run in fifty ended in another state."}, "notes": ["The moments are spins alone, and a site's is that within a sphere whose radius is about 0.4 of its atom's shortest bond."], "caution": "Some of these results are doubtful; see the notes after them.", "structure": {"cell": {"a": 4.931, "c": 4.172}, "sites": [["Ca", "2e", 0, 0.5, 0.5], ["Mg", "1a", 0, 0, 0], ["Ga", "1c", 0.5, 0.5, 0], ["N", "1b", 0, 0, 0.5]], "relaxed_in": "r²SCAN", "starting_structure": "a calculated one from the Alexandria database"}, "values": {"magnetic_order": "antiferromagnetic", "kind_of_order_is_decided_in_this_method": true, "net_moment_μB_per_formula_unit": 0.0, "site_moments_μB": {"Ga": [0.23, -0.23]}, "list_of_orders": [{"order": "the ground state's order (spins opposed in all of the Ga–Ga pairs at 4.16 Å and none at 4.94 Å)", "energy_meV_per_magnetic_atom": -10.0}, {"order": "spins opposed in all of the Ga–Ga pairs at 4.16 Å and half at 4.94 Å", "energy_meV_per_magnetic_atom": -8.7}, {"order": "no moments", "energy_meV_per_magnetic_atom": 0}]}, "ground_state": {"method": "r²SCAN", "program": "dft", "energy_above_hull_meV_per_atom": 101}, "notes_on_the_results": {"notes": ["By their coarse meshes of k-points, the list's energies can be several meV off.", "Spins are opposed in all of the Ga–Ga pairs at 4.17 Å and in none at 4.93 Å. The spins form alternating (001) layers, 4.2 Å apart. Only some starts reach its moments, and DFT often gives such a metal moments that the real one lacks, so this one's may not be real.", "This is the lowest state found from seven collinear starts. The list's distances and energies, per Ga, are from rougher runs with fewer k-points, on the structure relaxed from parallel spins. With the two compared states relaxed and with the full k-points, this state lies 8.7 meV per Ga below the state without moments."]}}